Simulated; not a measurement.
{"formula": "Fe2O(PO4)", "space_group": "I4_1/amd", "property": "relaxed structure and formation energy", "method": {"name": "r²SCAN", "program": "dft", "known_error": "On oxides and halides in our tests, it missed measured formation enthalpies by 0.07 eV per atom and volumes by 1% on average. Its competing phases and elements may have used any of our builds. Put on one zero, their energies agreed within 0.13 meV per atom in nine of ten, but about one magnetic run in fifty ended in another state."}, "notes": ["The hull is built from a list of measured and predicted phases of these elements, in the same method. Most of those were relaxed by a learned potential and then loosely by DFT, which in a few left the potential's cell as it was.", "In our tests the cohesive energies of 22 transition metals missed by 0.4 eV per atom on average, and a compound carries its elements' errors in proportion.", "A label such as O1 counts that element's sites, in the structure's order.", "r²SCAN can choose the wrong magnetic order, or give one to a crystal that really has none."], "caution": "Some of these results are doubtful; see the notes after them.", "structure": {"origin_choice": 2, "cell": {"a": 5.347, "c": 12.504}, "sites": [["Fe", "8c", 0, 0, 0], ["P", "4b", 0, 0.25, 0.375], ["O", "4a", 0, 0.75, 0.125], ["O", "16h", 0, 0.0112, 0.3073]], "relaxed_in": "r²SCAN", "before_relaxation": {"source": "a measured one from the Crystallography Open Database", "space_group": "C2/c", "cell": {"a": 7.561, "b": 7.561, "c": 7.251, "beta": 121.03}, "sites": [["Fe", "4a", 0, 0, 0], ["Fe", "4c", 0.25, 0.25, 0], ["P", "4e", 0, 0.3744, 0.25], ["O", "4e", 0, 0.8825, 0.25], ["O", "8f", 0.043, 0.26, 0.106], ["O", "8f", 0.189, 0.494, 0.379]]}}, "values": {"formation_energy_eV_per_atom": -2.003, "energy_above_hull_meV_per_atom": 0, "cohesive_energy_eV_per_atom": 5.37, "band_gap_eV": 0.34, "gap_is_direct": false, "least_direct_gap_eV": 0.51, "density_g_per_cm3": 4.14, "volume_Å3_per_atom": 11.17, "magnetic_order": "antiferromagnetic", "kind_of_order_is_decided_in_this_method": true, "net_moment_μB_per_formula_unit": 0.0, "dimensions_of_bonding": 3, "is_polar": false, "nearest_neighbours_Å": {"P–O": 1.53, "Fe–O": 2.06}, "neighbours": {"Fe": "6 O at 2.06 Å [FeO₆ octahedron, angles 81 to 99°]", "P": "4 O at 1.53 Å", "O1": "4 Fe at 2.06 Å", "O2": "1 P at 1.53 Å and 2 Fe at 2.06 Å"}, "shortest_distances_of_other_pairs_Å": {"Fe–Fe": 2.67}, "lowest_mixture_of_other_formulas": [{"formula": "Fe5(PO4)4", "space_group": "P-1", "share_of_atoms": 0.781, "formation_energy_eV_per_atom": -2.064, "structure_is_from": "the Materials Project"}, {"formula": "Fe3O4", "space_group": "Fd-3m", "share_of_atoms": 0.219, "formation_energy_eV_per_atom": -1.639, "structure_is_from": "the Materials Project"}], "energy_above_that_mixture_meV_per_atom": -33}, "measured": ["Measured at an unlisted temperature, in space group C2/c: a = 7.561 Å, b = 7.561 Å, c = 7.251 Å and β = 121.03° (Elkaïm et al., Acta Crystallographica B, 1996; COD 1008736). The relaxed volume is 0.6% larger. The relaxed crystal is more symmetric than the measured one: its cell's shape differs by strains of up to 0.6%, and its atoms are displaced by up to 0.07 Å.", "The measured magnetic order is antiferromagnetic, with its two magnetic sublattices in intersecting chains (quoted by Zhang et al., arXiv:2310.13271, 2023).", "The measured Néel temperature is 408 K (quoted by Zhang et al., arXiv:2310.13271, 2023).", "A real order can be non-collinear, or repeat over a longer distance than any of the few arrangements that are calculated.", "Measured on Fe2PO5 (Pnma): density 4.18 g/cm³ (single crystal, direct density measurement).", "Measured: volume 11.08 Å³/atom (293 K, diffraction)."], "notes_on_the_results": {"notes": ["A learned potential took the first steps in at least one of the crystal's relaxations, and DFT finished the one that gave this structure. The crystal may be unstable against a distortion of lower symmetry.", "The starting structure has space group C2/c with 16 atoms in the primitive cell.", "Through its 6 O, Fe shares faces with 2 Fe, and corners with 4 Fe (Fe–O–Fe 125°) and 4 P. Through its 4 O, P shares corners with 8 Fe.", "The formation energy is relative to ferromagnetic bcc Fe, black P (measured enthalpies usually start from red P or else from white P, which lies higher) and O₂ molecules.", "An estimate puts this formula's other structure higher. It rests on a stored DFT result in the DFT code's r²SCAN+rVV10, shifted by a fit to the scale of the DFT code's r²SCAN. Only the shift depends on a structure that a learned potential relaxed. The nearest is in space group Pnma, and is estimated to lie about 30 meV per atom higher.", "The relaxed crystal is itself among the listed phases, one from the Materials Project, and the Materials Project or the COD lists a sample in its space group.", "In its magnetic order, a distortion shifts atoms by up to 0.05 Å, which is averaged out in the structure that is given. Before that averaging, Fe has 6 O (1 at 2.03, 2 at 2.04 and 3 at 2.08 Å). Without that distortion it may have no gap.", "The band gap is indirect, from the zone-boundary point k = (0.5, 0.5, 0.5) to the zone-boundary point k = (0.5, 0, 0.5). The least direct gap lies at the zone-boundary point k = (0.5, 0, 0.5). Here k is in the reciprocal axes of the conventional cell.", "Without a U, the gap in r²SCAN of a compound with moments on an open d shell can be several times too narrow.", "The search for the ground state also went on from the structure and moments of another calculation of this crystal, which had ended lower than its usual starts, and whose times aren't counted here. That calculation began from its own structure, in space group I-4m2, which may have been a measured one."]}, "run_times": {"relaxation_and_ground_state": ["r²SCAN single point, 8 runs (16 atoms): from 5 s (147 k-points, light settings) to 2.2 min (512 k-points, spin-polarised) on 4 vCPUs, summing to 5.1 min.", "r²SCAN single point, 7 runs (spin-polarised): from 8 s (16 atoms, 147 k-points, light settings) to 24 s (16 atoms, 512 k-points) on 16 vCPUs (AMD EPYC), summing to 98 s.", "r²SCAN relaxation, 6 runs (spin-polarised): from 33 s (16 atoms, 128 k-points, 7 steps) to 52 s (32 atoms, 60 k-points, 8 steps) on 16 vCPUs (AMD EPYC), summing to 4.3 min.", "r²SCAN relaxation, 4 runs (16 atoms, spin-polarised): from 43 s (200 k-points, 2 steps) to 58 s (147 k-points, 7 steps) on 4 vCPUs (Intel Xeon), summing to 3.3 min.", "r²SCAN single point with band energies, 6 runs (16 atoms, 200 k-points, spin-polarised): from 40 s (bands at 14 k-points) to 5.6 min (bands at 46 k-points) on 4 vCPUs (Intel Xeon), summing to 15 min.", "Together these used 3.1 vCPU-hours."]}}